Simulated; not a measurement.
{"material": "amorphous Al₅₀Si₃₀Y₂₀ oxide", "nominal_atomic_percent": {"Al": 18.87, "O": 62.26, "Si": 11.32, "Y": 7.55}, "how_its_cells_were_made": "The learned potential PET-MAD-S 1.6 cooled 6 melts of about 98 atoms (starting temperature 3800 to 4400 K) at 84 to 96 K/ps, with its pressure corrected to DFT's, to 45% of their starting temperature, and then to 300 K in a few ps. VASP, in r²SCAN+rVV10 without spin, then relaxed each glass's atoms and volume at 0 K. Springs kept the hot anions from pairing. So fast a quench leaves more disorder than a real glass has, and the composition may really crystallise or unmix.", "cell": "Number 3 of 6. One cell's values scatter about the glass's.", "atoms_in_the_cell": {"Al": 19, "O": 63, "Si": 12, "Y": 7}, "structure": {"method": "A learned potential's quench, last relaxed in r²SCAN+rVV10 by our DFT code.", "cubic_cell_side_angstrom": 10.906, "positions_angstrom": {"Al": [[5.46, 1.62, 3.93], [0.66, 0.5, 6.48], [3.66, 0.87, 1.49], [2.59, 6.22, 6.09], [7.19, 6.58, 9.16], [5.3, 9.76, 3.02], [5.66, 8.26, 5.92], [4.79, 9.13, 0.48], [10.63, 6.44, 7.24], [6.49, 2.33, 6.78], [7.87, 9.59, 9.37], [7.67, 3.52, 3.87], [5.34, 5.46, 7.56], [10.29, 3.54, 3.66], [0.79, 6.8, 4.23], [9.78, 5.71, 2.07], [3.8, 8.2, 8.52], [8.16, 0.75, 4.45], [3.9, 7.31, 3.21]], "O": [[2.49, 7.7, 7.21], [3.94, 5.73, 2.37], [10.73, 10.24, 5.47], [9.69, 7.35, 10.33], [6.25, 9.74, 6.6], [6.2, 9.7, 1.46], [10.42, 1.5, 7.34], [8.37, 5.22, 9.6], [1.61, 1.85, 5.9], [1.4, 3.81, 7.6], [5.64, 5.67, 9.27], [0.08, 8.32, 3.78], [0.54, 2.96, 10.08], [8.91, 4.39, 2.86], [3.83, 5.19, 6.73], [5.94, 4.25, 0.47], [8.93, 1.98, 10.14], [9.25, 6.56, 6.2], [2.62, 6.9, 4.38], [4.2, 2.65, 4.59], [2.05, 8.71, 9.34], [10.79, 5.61, 8.72], [3.98, 10.68, 0.19], [4.95, 8.44, 4.29], [7.1, 7.32, 10.83], [4.14, 2.61, 1.54], [7.86, 2.11, 7.81], [4.41, 7.89, 10.18], [8.52, 9.48, 0.14], [7.19, 7.56, 5.42], [4.04, 8.58, 2.02], [6.65, 0.2, 3.62], [7.37, 4.88, 4.93], [10.77, 8.2, 7.57], [10.28, 1.41, 1.23], [8.96, 2.17, 3.76], [5.24, 1.14, 7.15], [2.7, 4.6, 9.9], [10.45, 3.66, 5.42], [8.94, 7.26, 1.92], [10.31, 5.11, 0.53], [9.08, 10.33, 3.46], [4.98, 7.4, 7.31], [8.41, 0.28, 6.08], [1.98, 1.15, 1.18], [0.7, 10.88, 3.08], [6.42, 10.54, 9.16], [5.65, 3.62, 7.57], [7.81, 8.11, 8.42], [6.55, 1.77, 0.55], [6.84, 2.21, 5.08], [4.32, 0.38, 3.04], [7.09, 5.79, 7.33], [4.09, 9.93, 8.19], [8.97, 10.45, 8.32], [0.83, 6.25, 5.93], [2.12, 4.21, 5.23], [0.25, 5.48, 3.21], [6.29, 2.95, 2.85], [1.54, 10.29, 7.46], [0.85, 2.71, 2.98], [0.26, 0.36, 9.92], [2.79, 2.14, 8.83]], "Si": [[0.71, 1.29, 2.15], [5.73, 2.93, 1.32], [10.47, 1.68, 10.45], [5.52, 10.57, 7.81], [8.53, 7.83, 0.48], [1.35, 8.73, 7.88], [0.97, 3.38, 6.06], [7.74, 6.09, 5.89], [1.83, 3.43, 9.2], [10.61, 9.88, 3.89], [8.95, 0.94, 7.5], [9.89, 5.75, 10.04]], "Y": [[8.75, 8.92, 6.57], [2.95, 3.89, 3.26], [2.33, 0.08, 9.61], [3.61, 2.91, 6.74], [7.91, 0.23, 1.45], [4.27, 5.72, 0.04], [7.27, 3.3, 9.69]]}}, "density": {"method": "The volume that VASP's r²SCAN+rVV10 gave after the learned potential's quench.", "known_error": "It was 4% from the measured density (root mean square) in 45 oxide glasses and dense films.", "g_per_cm3": 3.17}, "thermal_conductivity": {"method": "Calculated by the harmonic theory of Allen and Feldman, in r²SCAN+rVV10 without spin, by our plane-wave PAW DFT code. That relaxed the cell's atoms again at its volume, to 0.003 eV/Å, and found its force constants by perturbation theory, at 500 eV and Γ. They were interpolated to 4×4×4 wavevectors, with the long-ranged forces of the Born charges. A mode's diffusivity sums its couplings to the others by the heat flux, and we gave that sum's delta function a Gaussian's standard deviation of 1.4 meV, which is four spacings of the lower half of the modes. The modes have Bose–Einstein statistics, and the structure is frozen at every temperature. Anharmonicity, the long free paths of sound waves, any electrons' heat and a film's interfaces are left out.", "known_error": "It usually reads low, and it failed its check on films. For about 55 bulk oxide glasses at room temperature, it gave a median 0.8 of the measured value, and 0.65 to 1.1 for eight in ten. About a quarter of those were measured as diffusivities, which we multiplied by our own heat capacities. For 19 oxide and nitride films the median was 0.8 too, but that range was 0.5 to 1.6, and it predicted the changes between one laboratory's films no better than assuming none. In–Zn and In–Ga–Zn oxides read 0.45 to 0.75, and no oxide of Hf or Zr could be checked. Other temperatures are nearly unchecked, and the cold values can be much lower still, as Si₃N₄'s was at 100 K.", "at_300_k_w_per_m_k": 0.892, "along_x_y_and_z_at_300_k_w_per_m_k": [0.902, 0.898, 0.877], "by_temperature_w_per_m_k": {"100 K": 0.413, "150 K": 0.594, "200 K": 0.726, "250 K": 0.822, "300 K": 0.892, "400 K": 0.986, "500 K": 1.04, "600 K": 1.08}}, "dielectric_response": {"method": "Perturbation theory in r²SCAN+rVV10 by our DFT code, on a shifted 2×2×2 mesh, with the ions' part from the harmonic modes at Γ. One soft mode can dominate that part in a cell.", "known_error": "These weren't themselves checked against measurements. In 356 oxide cells both constants were a median 2% above those of a method in VASP, whose static constant erred by about 25% against measured oxides. That one was 1.6 to 1.8 times too high for five of nine films with much La or Zr, and only 0.4 to 0.6 of the four highest measured constants, those of Nb₂O₅, SrTa₂O₆, LaLuO₃ and a bismuth borate.", "electronic_dielectric_constant": 2.72, "static_dielectric_constant": 8.27, "mean_born_charges_e": {"Al": 2.7, "O": -1.81, "Si": 3.15, "Y": 3.6}}, "run_times": ["r²SCAN+rVV10 relaxation, perturbation theory with a field and Allen–Feldman sums in our DFT code (101 atoms): 401 s on 16 vCPUs (AMD EPYC)."]}